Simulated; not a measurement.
{"formula": "C18H20MnN4O6S2", "space_group": "P-1", "property": "orbital make-up of the electronic states", "method": {"name": "r²SCAN+rVV10, with Löwdin's projections of the states", "program": "our DFT code", "known_error": "In our tests on 61 crystals, our DFT code and VASP agreed within 0.05 eV on a centre and 1 point on a share nine times in ten, but another choice of orbitals often changes a share by 10 to 60% of itself, and typically moves a centre by 0.1 eV, or by 0.3 for an early metal's d and 0.7 for a metal's p."}, "notes": ["Our DFT code projects the states on free atoms' orbitals, made orthogonal by Löwdin's method, and our own script averages over energy, so counts and shares are approximate.", "A shell's centre is the mean energy of the middle 80% of its filled states, over all its element's atoms, and its marks are the means around their 10% and 90% points. Its count includes its share of the bonds, so a formally empty shell has one too.", "Energies are from the valence-band top, and states are counted down to −12 eV. A shell may have gaps between its marks, so its centre is a mean and needn't be a level. Weight in a distant band can pull a mark far out, and the centre too.", "The shares of the highest filled and the lowest empty state are means over any states that are degenerate with them. Those within 0.3 eV can differ, since a flatter band nearby can outweigh that state.", "The rest of the states lies in shells that aren't named, such as most elements' outer s, or in no orbital, as between the atoms. Most metals' empty p shells aren't projected on, so their neighbours' counts and shares take in part of that weight.", "The remaining notes are on the crystal's structure and ground state.", "Without a U, the gap in r²SCAN+rVV10 of a compound with moments on an open d shell can be several times too narrow.", "r²SCAN+rVV10 can choose the wrong magnetic order, or give one to a crystal that really has none."], "caution": "Some of these results are doubtful; see the notes after them.", "values": {"filled_shells": {"N 2p": {"electrons_per_atom": 3.1, "centre_eV": -5.64, "lower_mark_eV": -9.0, "upper_mark_eV": -1.8}, "H 1s": {"electrons_per_atom": 0.6, "centre_eV": -7.29, "lower_mark_eV": -10.4, "upper_mark_eV": -4.7}, "Mn 3d": {"electrons_per_atom": 5.2, "centre_eV": -1.88, "lower_mark_eV": -5.2, "upper_mark_eV": -0.2}, "C 2p": {"electrons_per_atom": 2.5, "centre_eV": -6.45, "lower_mark_eV": -9.8, "upper_mark_eV": -3.5}, "O 2p": {"electrons_per_atom": 4.8, "centre_eV": -5.01, "lower_mark_eV": -9.0, "upper_mark_eV": -2.4}, "S 3p": {"electrons_per_atom": 4.3, "centre_eV": -2.97, "lower_mark_eV": -6.9, "upper_mark_eV": -1.5}}, "shares_within_0.3_eV_of_the_valence_band_top_percent": {"Mn 3d": 59, "O 2p": 19, "C 2p": 7, "S 3p": 5, "N 2p": 4, "the rest": 6}, "shares_within_0.3_eV_of_the_conduction_band_bottom_percent": {"C 2p": 65, "N 2p": 18, "O 2p": 10, "Mn 3d": 1, "H 1s": 1, "the rest": 4}, "shares_of_the_highest_filled_state_percent": {"Mn 3d": 60, "O 2p": 20, "C 2p": 6, "S 3p": 4, "N 2p": 4, "the rest": 6}, "shares_of_the_lowest_empty_state_percent": {"C 2p": 66, "N 2p": 17, "O 2p": 10, "H 1s": 1, "Mn 3d": 1, "the rest": 4}, "other_spins_edge_below_the_valence_band_top_eV": 1.55, "other_spins_edge_above_the_conduction_band_bottom_eV": 0.04, "top_and_bottom_have_opposite_spins": true}, "structure": {"cell": {"a": 5.318, "b": 10.135, "c": 10.454, "alpha": 106.54, "beta": 101.18, "gamma": 103.14}, "sites": [["N", "2i", 0.0267, 0.2981, 0.7087], ["N", "2i", 0.3002, 0.0496, 0.1994], ["H", "2i", 0.0927, 0.8916, 0.5602], ["H", "2i", 0.1281, 0.6406, 0.7267], ["H", "2i", 0.1608, 0.1286, 0.737], ["H", "2i", 0.2068, 0.8163, 0.1988], ["H", "2i", 0.2574, 0.9807, 0.4626], ["H", "2i", 0.2497, 0.4194, 0.6172], ["H", "2i", 0.3184, 0.219, 0.6372], ["H", "2i", 0.3645, 0.6053, 0.0893], ["H", "2i", 0.4056, 0.1763, 0.9705], ["H", "2i", 0.4655, 0.0305, 0.8895], ["Mn", "1a", 0, 0, 0], ["C", "2i", 0.0441, 0.541, 0.7429], ["C", "2i", 0.0614, 0.9388, 0.4785], ["C", "2i", 0.1268, 0.4661, 0.1726], ["C", "2i", 0.1269, 0.1749, 0.6551], ["C", "2i", 0.1157, 0.4208, 0.6831], ["C", "2i", 0.1467, 0.7132, 0.2136], ["C", "2i", 0.1813, 0.3314, 0.0928], ["C", "2i", 0.2299, 0.5968, 0.1544], ["C", "2i", 0.3846, 0.1576, 0.2972], ["O", "2i", -0.0039, 0.2158, 0.0659], ["O", "2i", 0.3261, 0.0724, 0.9145], ["O", "2i", 0.3928, 0.3448, 0.056], ["S", "2i", 0.5006, 0.6938, 0.5713]], "relaxed_in": "r²SCAN+rVV10", "starting_structure": "a measured one from the Crystallography Open Database"}, "ground_state": {"method": "r²SCAN+rVV10", "program": "our DFT code", "energy_above_hull_meV_per_atom": 191, "magnetic_order": "ferromagnetic", "kind_of_order_is_decided_in_this_method": false}, "notes_on_the_results": {"notes": ["What a shell has below the lowest energy that is counted, as in the 2s bands of N, O and F, is left out, so its count can be short. That limit may run through a band here, so the marks and centres of H 1s may depend on it.", "The remaining notes are on the crystal's structure and ground state.", "Its volume ends 7% smaller than in the measured structure from which it began. The calculation leaves out thermal and zero-point expansion.", "The magnetic order is undecided, since the lowest states are too close to rank with confidence.", "The gap depends on the order: in r²SCAN+rVV10 and on the same k-points, another state, with opposed spins and no net moment, has a gap that is 0.06 eV wider."]}, "run_times": {"this_property": ["Our DFT code, r²SCAN+rVV10 single point with density of states (51 atoms, 72 k-points, 396-point k-mesh for the density of states, spin-polarised): 4.5 min on 16 vCPUs (AMD EPYC)."]}}